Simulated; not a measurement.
{"formula": "NaPtAtO6", "space_group": "P312", "property": "band gap", "method": {"name": "HSE06, without phonons or spin–orbit coupling, but for the values that name the coupling", "program": "dft", "known_error": "We have no test on such crystals, and in our tests on nine compounds of Pd, Pt or Ir without moments, none an oxide, fluoride or chloride, HSE06 missed the measured gap by 0.3 eV on average, either way."}, "notes": ["The change that spin–orbit coupling makes to the gap is from HSE06 made self-consistent with it.", "The remaining notes are on the crystal's structure and ground state.", "Nearly all the compounds of At from which the hull is built are copies of like elements' compounds, so a missing competing phase is likelier than usual.", "Spin–orbit coupling, left out unless a result names it, is strong in At. In our r²SCAN tests it raised four astatides' formation energies by 0.2 eV per At atom, lowered KAtF₄'s by as much, and narrowed the astatides' gaps by up to 0.9 eV."], "values": {"band_gap_eV": 1.85, "gap_type": "indirect", "valence_top_at": "M", "conduction_bottom_at": "Γ", "least_direct_gap_eV": 2.22, "least_direct_gap_at": "H", "band_gap_with_spin_orbit_eV": 1.77, "least_direct_gap_with_spin_orbit_eV": 1.94}, "structure": {"cell": {"a": 5.325, "c": 5.056}, "sites": [["Na", "1a", 0, 0, 0], ["Pt", "1d", "1/3", "2/3", 0.5], ["At", "1f", "2/3", "1/3", 0.5], ["O", "6l", 0.0098, 0.3671, 0.7146]], "relaxed_in": "r²SCAN", "starting_structure": "a guess, made by putting other elements into another crystal's structure, with its cell estimated from like compounds, by learned potentials and a fit to DFT's volumes"}, "ground_state": {"method": "r²SCAN", "program": "dft", "energy_above_hull_meV_per_atom": 71, "band_gap_eV": 0.9, "band_gap_with_spin_orbit_eV": 0.86, "magnetic_order": "none"}, "notes_on_the_results": {"notes": ["The coupling changes the ground state's gap by at most a third, and on average narrows its direct gaps by under a third of the least one, so the bands are taken not to be inverted by it."]}, "run_times": {"this_property": ["HSE06 single point with band energies (9 atoms, 150 k-points, bands at 8 k-points): 55 s on 16 vCPUs (Intel Xeon).", "HSE06+SOC single point with band energies (9 atoms, 150 k-points, bands at 4 k-points): 8.5 min on 16 vCPUs (Intel Xeon).", "Together these used 2.5 vCPU-hours."]}}